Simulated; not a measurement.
{"formula": "Rb2Cu2PaSe4", "space_group": "C2/m", "property": "relaxed structure and formation energy", "method": {"name": "r²SCAN+rVV10", "program": "dft", "known_error": "On compounds of Pa to Cm in our tests, with or without rVV10, it missed over 50 measured formation enthalpies by 0.07 to 0.08 eV per atom and 147 volumes by 2.2% on average. Its competing phases and elements may have used any of our builds. Put on one zero, their energies agreed within 0.13 meV per atom in nine of ten, but about one magnetic run in fifty ended in another state."}, "notes": ["A learned potential took the relaxation's first steps, and DFT finished it. No distortion of lower symmetry was looked for, except any that an order of spins or orbitals brings, so the crystal may be unstable against one.", "The values with spin–orbit coupling rest on a further run, with no atom moved and the spins started along c. All the others leave it out. With Pa to Cm we haven't tested the coupling's effect on the formation energy against measurement, and it can differ much between functionals and between programs.", "The hull is built from a list of measured and predicted phases of these elements, in the same method. Most of those were relaxed by a learned potential and then loosely by DFT, which in a few left the potential's cell as it was.", "In our tests the cohesive energies of 22 transition metals missed by 0.4 eV per atom on average, and a compound carries its elements' errors in proportion.", "In our tests the cohesive energies of Th to Cm missed by up to 1 eV per atom.", "A label such as Se1 counts that element's sites, in the structure's order.", "The formation energy is relative to bcc Rb, fcc Cu, tetragonal Pa and trigonal Se.", "Our list of phases has no other structure of this formula, so none was compared.", "Few compounds of Pa have been made, so a missing competing phase is likelier than usual.", "A partly filled 5f shell has several states in r²SCAN, and a calculation can end in one that is up to 0.1 eV per atom above the lowest, with another gap and another ranking of the magnetic orders.", "The moments on protactinium are the spins alone, without the orbital moment, which opposes the spin and is usually as large or larger. The real moments on protactinium, and their order, may be quite different, or they may vanish.", "Protactinium has no stable isotope, so this crystal is radioactive.", "Its gap is called direct or indirect in the zone of the magnetic cell, which is twice as large as the crystal's primitive cell and folds its bands. r²SCAN puts the filled 5f levels of protactinium too high and the empty ones too low, so the real gap may be much wider than r²SCAN's.", "With spin–orbit coupling a gap in r²SCAN+rVV10 is usually too narrow, so it needn't be nearer the real one than the gap without.", "r²SCAN+rVV10 can choose the wrong magnetic order, or give one to a crystal that really has none."], "caution": "Some of these results are doubtful; see the notes after them.", "structure": {"cell": {"a": 14.985, "b": 4.135, "c": 8.034, "beta": 109.11}, "sites": [["Rb", "4i", 0.1376, 0, 0.5619], ["Cu", "4i", 0.3192, 0, 0.0118], ["Pa", "2a", 0, 0, 0], ["Se", "4i", 0.1997, 0, 0.1703], ["Se", "4i", 0.4779, 0, 0.2339]], "relaxed_in": "r²SCAN+rVV10", "before_relaxation": {"source": "a calculated one from the Alexandria database", "space_group": "C2/m", "cell": {"a": 15.106, "b": 4.125, "c": 8.223, "beta": 108.9}, "sites": [["Rb", "4i", 0.1364, 0, 0.5643], ["Cu", "4i", 0.3221, 0, 0.0135], ["Pa", "2a", 0, 0, 0], ["Se", "4i", 0.1984, 0, 0.1671], ["Se", "4i", 0.4794, 0, 0.2317]]}}, "values": {"formation_energy_eV_per_atom": -1.194, "energy_above_hull_meV_per_atom": 0, "cohesive_energy_eV_per_atom": 4.26, "band_gap_eV": 0.6, "gap_is_direct": false, "least_direct_gap_eV": 0.62, "density_g_per_cm3": 5.97, "volume_Å3_per_atom": 26.13, "magnetic_order": "antiferromagnetic", "kind_of_order_is_decided_in_this_method": true, "net_moment_μB_per_formula_unit": 0.0, "formation_energy_with_spin_orbit_eV_per_atom": -1.19, "band_gap_with_spin_orbit_eV": 0.45, "dimensions_of_bonding": 3, "is_polar": false, "nearest_neighbours_Å": {"Cu–Se": 2.46, "Pa–Se": 2.85, "Rb–Se": 3.38}, "neighbours": {"Rb": "7 Se at 3.38 to 3.58 Å", "Cu": "4 Se (1 at 2.46, 2 at 2.49 and 1 at 2.51 Å) and 2 Cu at 2.89 Å [CuSe₄ tetrahedron]", "Pa": "6 Se (2 at 2.85 and 4 at 2.88 Å) [PaSe₆ octahedron]", "Se1": "3 Cu (2 at 2.49 and 1 at 2.51 Å), 1 Pa at 2.85 Å and 3 Rb (2 at 3.38 and 1 at 3.56 Å)", "Se2": "1 Cu at 2.46 Å, 2 Pa at 2.88 Å and 4 Rb (2 at 3.44 and 2 at 3.58 Å)"}, "shortest_distances_of_other_pairs_Å": {"Cu–Pa": 3.43, "Rb–Cu": 3.75, "Rb–Rb": 3.91}, "lowest_mixture_of_other_formulas": [{"formula": "RbPaSe3", "space_group": "Cmcm", "share_of_atoms": 0.37, "formation_energy_eV_per_atom": -1.597, "structure_is_from": "our own calculations"}, {"formula": "Rb3PaSe4", "space_group": "P2/c", "share_of_atoms": 0.296, "formation_energy_eV_per_atom": -1.59, "structure_is_by_analogy": true}, {"formula": "RbCu2Se2", "space_group": "I4/mmm", "share_of_atoms": 0.185, "formation_energy_eV_per_atom": -0.65, "structure_is_by_analogy": true}, {"formula": "Cu", "share_of_atoms": 0.148}], "energy_above_that_mixture_meV_per_atom": -11}, "notes_on_the_results": {"notes": ["Through its 4 Se, Cu shares edges with 2 Cu and 2 Pa, and corners with 2 Cu (Cu–Se–Cu 112°) and 1 Pa. Through its 6 Se, Pa shares edges with 4 Cu and 2 Pa, and corners with 2 Cu. That count leaves out Rb.", "Against the structure on which the magnetic orders were first compared, the lowest one's relaxation strains the crystal by up to 2.4%.", "Spin–orbit coupling changes the gap by at most a third, and on average narrows the direct gaps by under a third of the least one, so the bands are taken not to be inverted by it. Its band edges weren't searched for again with spin–orbit coupling, so its gap with that may be too wide."]}, "run_times": {"relaxation_and_ground_state": ["The learned potential PET-MAD, first guess at the structure, which DFT may not use (9 atoms): 22 s on 4 vCPUs (AMD EPYC).", "r²SCAN+rVV10 single point (9 atoms, 48 k-points, spin-polarised): 21 s on 4 vCPUs (Intel Xeon).", "r²SCAN+rVV10 single point, 20 runs: from 6 s (9 atoms, 200 k-points, light settings) to 4.7 min (36 atoms, 60 k-points, spin-polarised, light settings) on 16 vCPUs, summing to 21 min.", "r²SCAN+rVV10 relaxation, 2 runs (spin-polarised, 5 steps): 40 s (9 atoms, 160 k-points) and 1.9 min (18 atoms, 48 k-points) on 16 vCPUs (Intel Xeon).", "r²SCAN+rVV10 single point with band energies, 3 runs (18 atoms, spin-polarised): from 36 s (36 k-points, bands at 12 k-points) to 3.2 min (240 k-points, bands at 38 k-points) on 16 vCPUs, summing to 5.6 min.", "r²SCAN+rVV10+SOC single point with band energies (18 atoms, 36 k-points, bands at 12 k-points): 88 s on 16 vCPUs (AMD EPYC).", "Together these used 8.1 vCPU-hours."]}}